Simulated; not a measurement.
{"formula": "La7IrPt4", "space_group": "Cm", "property": "Bader charges", "method": {"name": "r²SCAN, with Bader's analysis of the density", "program": "our DFT code", "known_error": "In our tests on over 100 crystals, our DFT code's and VASP's mean charges of an element differed by 0.01 e in the median, and by about 0.3 e at most, in perchlorates, where our DFT code's match a calculation with all the electrons."}, "notes": ["Sites are numbered by element in the order of the structure's list, and are given only where an element's atoms differ by 0.05 e or more.", "A Bader charge is not an oxidation state: in a salt it's usually smaller, and in an alloy it also counts how the atoms share the space.", "Our own script averages the atoms' charges, and gives any maximum of the density on a bond between two like atoms of a non-metal or metalloid to those atoms.", "Electrons between the atoms, as in an electride, count as an atom's unless the density has a maximum there.", "The values leave out spin–orbit coupling."], "structure": {"cell": {"a": 13.926, "b": 4.143, "c": 12.717, "beta": 105.4}, "sites": [["La", "2a", 0, 0, 0], ["La", "2a", 0.0734, 0, 0.3098], ["La", "2a", 0.2313, 0, 0.8672], ["La", "2a", 0.385, 0, 0.4146], ["La", "2a", 0.4749, 0, 0.7262], ["La", "2a", 0.6884, 0, 0.5788], ["La", "2a", 0.7715, 0, 0.1443], ["Ir", "2a", 0.6193, 0, 0.9369], ["Pt", "2a", 0.0337, 0, 0.5436], ["Pt", "2a", 0.427, 0, 0.181], ["Pt", "2a", 0.7293, 0, 0.3622], ["Pt", "2a", 0.8479, 0, 0.7866]], "relaxed_in": "r²SCAN", "starting_structure": "a calculated one from the Alexandria database"}, "values": {"mean_charges_e": {"La": 1.37, "Ir": -1.98, "Pt": -1.9}, "charges_of_unlike_sites_e": {"La1": 1.35, "La2": 1.39, "La3": 1.36, "La4": 1.4, "La5": 1.37, "La6": 1.36, "La7": 1.34, "Pt1": -1.99, "Pt2": -1.95, "Pt3": -1.83, "Pt4": -1.81}, "mean_basin_volumes_Å3": {"La": 25.3, "Ir": 33.8, "Pt": 35.7}}, "ground_state": {"method": "r²SCAN", "program": "our DFT code", "energy_above_hull_meV_per_atom": 11, "magnetic_order": "none"}, "run_times": {"this_property": ["Our DFT code, r²SCAN single point with Bader charges (12 atoms, 288 k-points): 36 s on 16 vCPUs (AMD EPYC)."]}}